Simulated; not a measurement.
{"formula": "Sr4Pd", "space_group": "Pm-3m", "property": "Bader charges", "method": {"name": "r²SCAN, with Bader's analysis of the density", "program": "our DFT code", "known_error": "In our tests on over 100 crystals, our DFT code's and VASP's mean charges of an element differed by 0.01 e in the median, and by about 0.3 e at most, in perchlorates, where our DFT code's match a calculation with all the electrons."}, "notes": ["Sites are numbered by element in the order of the structure's list, and are given only where an element's atoms differ by 0.05 e or more.", "A Bader charge is not an oxidation state: in a salt it's usually smaller, and in an alloy it also counts how the atoms share the space.", "Our own script averages the atoms' charges, and gives any maximum of the density on a bond between two like atoms of a non-metal or metalloid to those atoms.", "Electrons between the atoms, as in an electride, count as an atom's unless the density has a maximum there."], "caution": "The crystal's structure or ground state is in some doubt; see the notes after the results.", "structure": {"cell": {"a": 6.106}, "sites": [["Sr", "1a", 0, 0, 0], ["Sr", "3c", 0, 0.5, 0.5], ["Pd", "1b", 0.5, 0.5, 0.5]], "relaxed_in": "r²SCAN", "starting_structure": "a calculated one from the Alexandria database"}, "values": {"mean_charges_e": {"Sr": 0.62, "Pd": -2.49}, "charges_of_unlike_sites_e": {"Sr1": -0.51, "Sr2": 1.0}, "mean_basin_volumes_Å3": {"Sr": 42.2, "Pd": 58.9}}, "ground_state": {"method": "r²SCAN", "program": "our DFT code", "energy_above_hull_meV_per_atom": 14, "magnetic_order": "none"}, "notes_on_the_results": {"notes": ["The remaining notes are on the crystal's structure and ground state.", "The crystal lies 14 meV per atom above another structure of this formula, one from OQMD in space group I4/mmm."]}, "run_times": {"this_property": ["Our DFT code, r²SCAN single point with Bader charges (5 atoms, 500 k-points): 9 s on 4 vCPUs (AMD EPYC)."]}}